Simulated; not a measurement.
{"formula": "TaMoO4", "space_group": "Cmmm", "property": "band gap and magnetic moments under pressure", "method": {"name": "r²SCAN+U (U = 2.7 eV on Mo), from cells of slightly less and more volume with the shape and atoms relaxed, at 0 K", "program": "dft", "known_error": "In our tests of r²SCAN on nine mostly stiff crystals without moments, the gap's dE/d ln V was on average 1.0 eV from the measured one and its dE/dP 7 meV per GPa, though a soft crystal's error per GPa can be many times that, and those tests say nothing of a magnet's slopes."}, "notes": ["The slopes leave out spin–orbit coupling, which can change them.", "The remaining notes are on the crystal's structure and ground state.", "The gap in r²SCAN+U may be too narrow, but a U on Mo or W can also open a gap in a crystal that is really a metal.", "r²SCAN+U can choose the wrong magnetic order, or give one to a crystal that really has none."], "caution": "The crystal's structure or ground state is in some doubt; see the notes after the results.", "structure": {"cell": {"a": 6.749, "b": 6.831, "c": 3.122}, "sites": [["Ta", "2a", 0, 0, 0], ["Mo", "2c", 0.5, 0, 0.5], ["O", "4g", 0.2895, 0, 0], ["O", "4j", 0, 0.1863, 0.5]], "relaxed_in": "r²SCAN+U (U = 2.7 eV on Mo)", "starting_structure": "a calculated one from the Alexandria database"}, "values": {"gap_slope_with_pressure_meV_per_GPa": -18.0, "gap_slope_with_log_volume_eV": 4.02, "least_direct_gap_slope_with_log_volume_eV": 3.71, "log_moment_slope_with_log_volume": 0.27, "hydrostatic_bulk_modulus_GPa": 223}, "ground_state": {"method": "r²SCAN+U", "program": "dft", "energy_above_hull_meV_per_atom": 30, "band_gap_eV": 1.32, "band_gap_with_spin_orbit_eV": 1.32, "magnetic_order": "antiferromagnetic"}, "notes_on_the_results": {"notes": ["With 2% less and more volume (steps of 0.02 in ln V), and the shape and atoms relaxed, in the same magnetic order, the pressure changes by +4.69 and −4.25 GPa, which is a bulk modulus of 223 GPa. Each 1% of volume changes a by 0.32%, b by 0.46% and c by 0.22%.", "The r²SCAN+U gap changes by −80 meV when squeezed and by +81 meV when stretched, so dE/d ln V is 4.02 eV and dE/dP is −18.0 meV per GPa.", "The least direct gap changes by −73 meV when squeezed and by +75 meV when stretched, so its dE/d ln V is 3.71 eV and its dE/dP is −16.6 meV per GPa.", "The integral of the spin density's size, which is 0.48 μB per atom, changes by −0.55% when squeezed and by +0.54% when stretched, so d ln m/d ln V is 0.27.", "The remaining notes are on the crystal's structure and ground state.", "The crystal lies 30 meV per atom above another structure of this formula, one from our own calculations in space group P-42_1m.", "A U works against bonds between atoms of Mo or W, and favours moments in their place: in our tests with r²SCAN, it removed the pairs of MoO₂'s measured structure, and took the real La₂Mo₂O₇ from 9 to 67 meV per atom above the hull. Here such atoms have moments and lie near enough to bond, so those moments, the structure and any gap may be false, and the crystal may seem more stable than it is."]}, "run_times": {"this_property": ["r²SCAN+U relaxation in a fixed cell, 6 runs (12 atoms, 256 k-points, spin-polarised): from 8 s (1 step) to 36 s (4 steps) on 16 vCPUs, summing to 2.3 min.", "r²SCAN+U single point with band energies, 3 runs (12 atoms, 256 k-points, bands at 47 k-points, spin-polarised): 5 to 6 s each on 16 vCPUs (AMD EPYC), summing to 17 s.", "Together these used 41 vCPU-minutes."]}}